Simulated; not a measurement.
{"material": "amorphous SiO₂/largely crystalline HfO₂ with an oxide layer of Pr, at 10.9×10¹⁴ cations/cm²", "family": "thinner and thicker dipole layers between amorphous silica and largely crystalline hafnia", "design": {"dopant": "Pr", "codopant": null, "share": 50, "cations": 12}, "added_cations_1e14_per_cm2": {"Pr": 10.88}, "method": "Learned potentials made this structure. NEP89 quenched the two films, and PET-MAD relaxed them, and then, with every mass set to 25 u, melted the middle of the stack at 5000 K, held it at 3200 K for 4.5 ps, cooled it to 1400 K in 9 ps and then to 100 K, and relaxed it. r²SCAN in our DFT code at 500 eV (PAW, Γ point, dipole correction) then relaxed it for up to 12 steps, towards 0.12 eV/Å. Atoms tagged 0 stayed where the potentials put them, and those tagged 2 moved as one body. The undoped stacks' and crystalline oxides' values were calculated beforehand in our DFT code, with the same PAW files. A threshold shift is the vacuum step of a blank, which is the same stack with a layer of HfO₂, less this stack's. The learned potential is poor for open 4f shells, so it melted La in place of Pr, and only the DFT relaxation tells the two apart. There Pr is trivalent, with its 4f electrons held in the core, so their levels are left out of the gap. The blank's layer has as many cations as this one. What HSE06 adds to the blank is taken from a blank with eight. No cell was tested for whether bonds still join the silica to the hafnia.", "check_against_measurements": "At this dose the method failed its check. With La, Al and Y, mean shifts from the blank were 0.37 V off, where predicting no shift gives 0.29, though the three came out in the measured order. From the stack with no layer, which wasn't the check's zero, they were 0.20 V off. The measured values were interpolated or scaled from other doses, and the other elements and quantities are unchecked at this one. No measured shift was compared for Pr.", "limits": "There is no silicon channel, gate metal or fixed charge, and the layer was put at the interface by hand. The potentials have no explicit long-range electrostatics. PET-MAD's energies favour large dipoles more than r²SCAN's do, so it probably exaggerates differences between layers. The slab's free faces can set its gap. The melt's height is fixed by an assumed volume for each oxide, which the added thickness mostly repeats.", "note": "This is one small glass. Its step scatters from glass to glass by 0.6 to 1.2 V, depending on the layer, so only the mean of many is a prediction. A state's shares are as our DFT code divides it among the atoms, and another division would give other shares.", "caution": "Some of these results are doubtful; see the notes after them.", "zero_of_the_shifts": "The blank only adds HfO₂ to HfO₂, which should shift nothing, yet its vacuum step lies 0.41 ± 0.05 V from that of the stack with no layer, for an unknown cause. So the zero of these shifts is unsure by about that much, and those from the blank were mostly more negative than the measured ones.", "threshold_shift_of_all_cells_V": {"mean": -0.858, "standard_error": 0.08, "cells": 127, "mean_from_the_stack_with_no_layer": -0.445}, "r2SCAN": {"vacuum_step_hafnia_less_silica_eV": -1.6, "slab_gap_eV": 4.129, "highest_filled_state_shares": {"O": 0.95, "Si": 0.01, "Hf": 0.0, "Pr": 0.04}, "lowest_empty_state_shares": {"O": 0.39, "Si": 0.0, "Hf": 0.6, "Pr": 0.0}, "threshold_shift_V": 0.503, "largest_force_left_eV_per_angstrom": 0.119, "dopants": {"Pr": {"effective_coordination_number": 5.98, "oxygen_bond_angstrom": 2.438, "share_of_its_oxygens_on_Si": 0.55, "share_of_its_oxygens_on_Hf": 0.45}}, "Si_O_Si_bridges": 37, "oxygens_on_one_Si": 22, "O_O_bonds": 0}, "structure_from_the_learned_potentials": {"cell_angstrom": [10.5, 10.5, 31.0], "elements": "O O Si O Si Si Si O O O O Si O O O O O O O Si O Si O Si O Si Si O O Si O Si O O O O O Si O O Si O Si Si O O Si O O O O Si Si O O O Si O Si O O O O O O O O Si O Si Si O O O O O Hf O O Hf Hf Hf O O Hf O O O O O Hf O O Hf Hf Hf Hf O O O O O Hf O Hf O O O Hf O O O O O O O Hf Hf Hf Hf Hf O Hf Hf O O O O O O Hf O O Hf O O O Hf O O Hf O O O O Pr O Pr O O Pr O O O O Pr Pr O O O Pr Pr O O O Pr Pr O O O O Pr Pr Pr", "tags": "101011100100100101101010100100100100001110111010000001001110011101100010112121111111211222211212121111211221211222221111112121111111211112211111111111111111111111111111111111", "positions_angstrom": [[3.464, 1.33, 10.023], [4.858, 1.587, 7.61], [5.034, 6.918, 9.493], [4.294, 5.002, 6.688], [9.807, 1.233, 10.9], [4.473, 9.873, 15.971], [7.824, 4.539, 17.853], [9.667, 4.363, 6.093], [8.791, 8.791, 8.236], [7.502, 0.739, 13.978], [9.619, 6.216, 7.756], [8.195, 3.984, 6.714], [4.236, 6.264, 10.726], [8.882, 0.385, 5.142], [7.023, 5.058, 6.357], [0.883, 1.512, 10.796], [2.601, 3.229, 5.877], [4.62, 0.699, 15.029], [9.016, 8.935, 13.929], [2.325, 1.642, 5.978], [5.488, 6.574, 15.855], [7.65, 1.052, 5.987], [8.544, 4.966, 16.479], [9.894, 7.629, 8.492], [7.25, 9.543, 12.017], [5.708, 5.776, 6.945], [1.197, 8.036, 6.217], [8.05, 7.804, 16.568], [0.794, 8.129, 7.814], [0.125, 5.529, 6.662], [6.084, 7.992, 10.17], [8.999, 10.402, 8.242], [2.305, 1.253, 7.581], [2.033, 9.601, 10.636], [0.942, 1.291, 5.235], [7.701, 0.554, 7.539], [5.988, 5.991, 8.533], [3.509, 1.893, 8.488], [4.706, 9.104, 12.098], [9.646, 4.882, 10.289], [2.255, 0.627, 10.984], [0.524, 9.231, 5.364], [6.095, 8.354, 11.762], [3.974, 7.002, 15.31], [9.495, 0.564, 12.385], [8.339, 3.732, 8.31], [10.484, 8.61, 14.737], [3.242, 3.494, 8.497], [4.696, 9.592, 7.054], [5.389, 7.23, 6.284], [7.774, 2.646, 5.934], [4.857, 0.524, 6.352], [4.173, 8.086, 6.961], [1.055, 6.081, 11.915], [3.883, 7.493, 8.455], [3.593, 0.827, 5.369], [8.409, 3.9, 9.957], [6.344, 7.118, 12.755], [10.077, 6.141, 11.236], [1.544, 5.079, 7.322], [6.196, 0.616, 5.454], [10.058, 7.387, 10.109], [2.82, 6.745, 16.444], [9.033, 6.196, 12.468], [0.556, 6.672, 5.596], [9.248, 0.253, 9.774], [8.897, 2.549, 10.816], [10.387, 0.167, 5.722], [2.803, 8.039, 6.1], [2.924, 4.26, 7.092], [8.314, 10.147, 13.094], [10.269, 0.291, 7.332], [5.013, 2.952, 22.731], [8.436, 1.134, 23.022], [6.098, 4.616, 24.035], [5.027, 9.84, 22.559], [1.823, 6.363, 25.012], [5.059, 6.301, 22.463], [4.187, 10.15, 19.067], [8.829, 4.721, 20.986], [5.582, 6.416, 20.304], [2.767, 1.055, 18.466], [1.689, 2.802, 19.258], [8.483, 8.031, 23.012], [9.508, 1.114, 24.789], [7.088, 0.72, 19.324], [9.084, 4.206, 18.916], [6.096, 1.116, 24.042], [8.294, 2.864, 25.136], [3.153, 8.114, 24.973], [6.986, 6.369, 23.416], [6.683, 8.219, 19.527], [0.215, 4.347, 21.463], [1.823, 9.86, 25.015], [4.055, 8.099, 23.105], [6.987, 2.865, 23.417], [1.632, 2.863, 21.279], [8.292, 6.358, 25.132], [5.287, 1.288, 21.043], [2.789, 0.82, 12.52], [1.685, 8.148, 21.118], [9.836, 6.533, 20.688], [9.51, 4.614, 24.777], [4.405, 8.074, 20.881], [5.937, 2.538, 19.633], [3.149, 1.112, 24.963], [0.072, 2.856, 24.073], [7.692, 2.902, 21.142], [6.987, 9.866, 23.42], [8.459, 4.622, 23.018], [2.56, 9.77, 23.108], [8.292, 9.86, 25.142], [0.071, 6.362, 24.076], [0.07, 9.86, 24.085], [6.096, 8.116, 24.044], [0.783, 4.609, 25.849], [4.006, 4.616, 23.118], [4.087, 1.171, 23.003], [5.561, 9.88, 20.411], [6.338, 7.538, 17.462], [0.003, 2.756, 17.743], [0.681, 2.847, 14.266], [9.508, 8.114, 24.785], [8.604, 8.163, 20.654], [3.151, 4.616, 24.961], [2.562, 6.448, 23.103], [2.766, 1.13, 21.322], [10.421, 7.03, 15.173], [7.399, 6.299, 21.324], [9.611, 1.375, 19.019], [1.354, 6.184, 21.224], [0.178, 1.503, 21.514], [0.783, 1.114, 25.858], [8.761, 0.983, 20.85], [7.402, 9.823, 21.445], [2.835, 4.67, 21.277], [1.56, 10.226, 19.395], [1.822, 2.861, 25.01], [0.782, 8.109, 25.857], [9.81, 9.698, 21.152], [1.272, 10.121, 21.382], [9.233, 1.993, 16.379], [1.66, 6.213, 19.247], [2.577, 2.899, 23.158], [7.218, 5.902, 18.538], [1.756, 0.768, 14.786], [3.551, 6.264, 13.925], [5.388, 3.066, 15.519], [3.103, 10.168, 16.818], [10.493, 9.63, 16.003], [5.135, 0.861, 12.612], [0.819, 4.536, 17.062], [7.095, 4.243, 14.151], [6.769, 3.335, 17.782], [4.317, 2.387, 18.412], [7.934, 6.495, 14.417], [5.532, 4.876, 12.182], [4.103, 8.616, 14.993], [5.398, 4.433, 20.141], [9.336, 8.511, 18.831], [10.055, 6.631, 17.578], [8.91, 2.755, 14.204], [1.513, 1.675, 16.982], [1.21, 9.028, 13.786], [6.989, 4.194, 10.63], [2.552, 7.852, 11.968], [3.113, 4.639, 18.158], [4.792, 2.966, 13.28], [4.632, 6.7, 18.538], [5.767, 9.433, 16.856], [3.465, 3.988, 15.944], [1.658, 4.936, 14.749], [8.603, 10.341, 17.422], [2.775, 8.271, 18.77]]}, "structure_after_r2SCAN": {"cell_angstrom": [10.5, 10.5, 31.0], "elements": "O O Si O Si Si Si O O O O Si O O O O O O O Si O Si O Si O Si Si O O Si O Si O O O O O Si O O Si O Si Si O O Si O O O O Si Si O O O Si O Si O O O O O O O O Si O Si Si O O O O O Hf O O Hf Hf Hf O O Hf O O O O O Hf O O Hf Hf Hf Hf O O O O O Hf O Hf O O O Hf O O O O O O O Hf Hf Hf Hf Hf O Hf Hf O O O O O O Hf O O Hf O O O Hf O O Hf O O O O Pr O Pr O O Pr O O O O Pr Pr O O O Pr Pr O O O Pr Pr O O O O Pr Pr Pr", "tags": "101011100100100101101010100100100100001110111010000001001110011101100010112121111111211222211212121111211221211222221111112121111111211112211111111111111111111111111111111111", "positions_angstrom": [[3.534, 1.37, 10.011], [4.858, 1.587, 7.61], [5.104, 7.025, 9.422], [4.294, 5.002, 6.688], [9.877, 1.389, 10.777], [4.36, 10.298, 15.583], [7.794, 5.024, 17.411], [9.667, 4.363, 6.093], [8.791, 8.791, 8.236], [7.488, 1.033, 13.674], [9.619, 6.216, 7.756], [8.195, 3.984, 6.714], [4.293, 6.492, 10.687], [8.882, 0.385, 5.142], [7.023, 5.058, 6.357], [0.919, 1.78, 10.612], [2.601, 3.229, 5.877], [4.655, 1.144, 14.745], [8.936, 9.096, 13.481], [2.325, 1.642, 5.978], [5.449, 7.047, 15.411], [7.65, 1.052, 5.987], [8.55, 5.473, 16.08], [9.894, 7.629, 8.492], [7.203, 9.928, 11.675], [5.708, 5.776, 6.945], [1.197, 8.036, 6.217], [7.991, 8.292, 16.103], [0.794, 8.129, 7.814], [0.125, 5.529, 6.662], [6.172, 8.171, 9.884], [8.999, 10.402, 8.242], [2.305, 1.253, 7.581], [1.857, 9.82, 10.409], [0.942, 1.291, 5.235], [7.701, 0.554, 7.539], [5.988, 5.991, 8.533], [3.509, 1.893, 8.488], [4.693, 9.309, 11.704], [9.868, 4.836, 10.149], [2.212, 0.78, 10.86], [0.524, 9.231, 5.364], [6.133, 8.647, 11.443], [3.92, 7.469, 14.901], [9.619, 0.765, 12.282], [8.339, 3.732, 8.31], [10.426, 8.914, 14.296], [3.242, 3.494, 8.497], [4.696, 9.592, 7.054], [5.389, 7.23, 6.284], [7.774, 2.646, 5.934], [4.857, 0.524, 6.352], [4.173, 8.086, 6.961], [1.203, 6.156, 11.791], [3.883, 7.493, 8.455], [3.593, 0.827, 5.369], [8.488, 4.02, 9.91], [6.501, 7.449, 12.439], [10.213, 6.061, 11.172], [1.544, 5.079, 7.322], [6.196, 0.616, 5.454], [10.026, 7.365, 10.122], [2.784, 7.322, 16.067], [9.273, 5.807, 12.488], [0.556, 6.672, 5.596], [9.283, 0.342, 9.741], [8.862, 2.641, 10.785], [10.387, 0.167, 5.722], [2.803, 8.039, 6.1], [2.924, 4.26, 7.092], [8.279, 10.428, 12.805], [10.269, 0.291, 7.332], [4.921, 3.518, 22.186], [8.356, 1.696, 22.459], [6.012, 5.186, 23.463], [4.937, 10.394, 21.997], [1.737, 6.933, 24.44], [4.962, 6.874, 21.926], [4.106, 10.755, 18.56], [8.748, 5.284, 20.445], [5.484, 6.916, 19.799], [2.671, 1.602, 17.97], [1.607, 3.357, 18.703], [8.408, 8.596, 22.449], [9.422, 1.684, 24.218], [6.988, 1.24, 18.757], [9.07, 4.678, 18.434], [6.01, 1.686, 23.471], [8.208, 3.434, 24.565], [3.067, 8.684, 24.402], [6.9, 6.939, 22.845], [6.588, 8.712, 19.03], [0.128, 4.932, 20.956], [1.737, 10.43, 24.444], [3.949, 8.673, 22.526], [6.901, 3.435, 22.846], [1.533, 3.444, 20.713], [8.206, 6.928, 24.56], [5.227, 1.828, 20.52], [2.734, 0.96, 12.384], [1.59, 8.712, 20.595], [9.744, 7.087, 20.09], [9.424, 5.185, 24.205], [4.288, 8.624, 20.314], [5.832, 3.063, 19.089], [3.063, 1.682, 24.391], [-0.014, 3.426, 23.502], [7.616, 3.453, 20.589], [6.9, 10.436, 22.848], [8.371, 5.176, 22.465], [2.472, 10.36, 22.541], [8.206, 10.43, 24.571], [-0.015, 6.932, 23.504], [-0.016, 10.43, 23.513], [6.01, 8.686, 23.472], [0.697, 5.179, 25.278], [3.91, 5.177, 22.544], [4.002, 1.736, 22.412], [5.485, 10.408, 19.849], [6.295, 7.998, 16.994], [-0.082, 3.245, 17.139], [0.588, 3.265, 13.737], [9.422, 8.684, 24.214], [8.522, 8.731, 20.093], [3.065, 5.186, 24.39], [2.464, 7.007, 22.543], [2.685, 1.718, 20.721], [10.376, 7.38, 14.834], [7.318, 6.844, 20.801], [9.523, 1.873, 18.422], [1.26, 6.751, 20.654], [0.081, 2.089, 20.917], [0.697, 1.684, 25.287], [8.679, 1.538, 20.254], [7.32, 10.383, 20.885], [2.754, 5.255, 20.69], [1.463, 10.749, 18.837], [1.736, 3.431, 24.438], [0.696, 8.679, 25.285], [9.723, 10.27, 20.614], [1.178, 10.689, 20.798], [9.207, 2.431, 15.756], [1.534, 6.796, 18.681], [2.484, 3.473, 22.586], [7.185, 6.37, 18.12], [1.42, 1.139, 14.356], [3.498, 6.707, 13.542], [5.27, 3.427, 15.222], [2.954, 10.568, 16.367], [10.357, 10.075, 15.439], [5.096, 1.06, 12.416], [0.753, 5.03, 16.544], [6.96, 4.641, 13.987], [6.753, 3.82, 17.289], [4.251, 2.95, 17.816], [7.938, 6.829, 14.147], [5.554, 5.157, 12.083], [4.074, 9.083, 14.534], [5.338, 4.932, 19.667], [9.228, 9.102, 18.305], [10.015, 7.093, 17.181], [8.812, 3.25, 13.524], [1.467, 2.186, 16.451], [1.171, 9.227, 13.356], [7.168, 4.483, 10.655], [2.581, 8.074, 11.67], [2.983, 5.197, 17.577], [4.818, 3.211, 12.92], [4.559, 7.162, 18.046], [5.638, 9.856, 16.497], [3.403, 4.564, 15.419], [1.51, 5.358, 14.209], [8.48, 10.857, 16.832], [2.757, 8.798, 18.242]]}, "notes_on_the_results": {"known_limit": "Where our DFT code holds a lanthanide's 4f shell in the core, it uses pslibrary's PAW files with an added f projector. That projector was set by agreement with VASP, so a repeat in VASP isn't wholly independent. "}, "run_times": ["melt and quench of 2 cells with the learned potential PET-MAD, 64 runs (174 atoms): 2,315 to 6,805 s each on 4 vCPUs (AMD EPYC, Intel Xeon).", "r²SCAN relaxation in our DFT code, 128 runs (174 atoms): 188 to 1,014 s each on 16 vCPUs (AMD EPYC, Intel Xeon).", "HSE06 single point in our DFT code, 4 runs (174 atoms): 614 to 946 s each on 16 vCPUs (AMD EPYC, Intel Xeon)."]}